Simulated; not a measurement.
{"formula": "La2Ni3Ir", "space_group": "R-3m", "property": "optical response and colour of a metal", "method": {"name": "r²SCAN", "program": "dft", "known_error": "In our tests on 21 metals, its reflectance near 633 nm missed the measured one by 4 percentage points in the median, but by 19 to 28 in copper, TiN and AuAl₂, and in an earlier test by 38 in VN."}, "notes": ["The spectrum is that of independent particles, without local fields or spin–orbit coupling. The free electrons' damping isn't calculated, but taken as 0.1 eV. The transitions between bands are smeared by 0.1 eV, and their lifetimes, which would smooth peaks and dips, are left out.", "A reflectance is a flat surface's at normal incidence, and the colour is that of its mirror reflection in daylight. They and ε are means over polarisations. The film is free-standing and has that mean ε, and the sunlight is AM1.5G. The sphere is far smaller than the wavelength, and a value for a range is a mean over photon energy. The dip is the lowest clear local minimum from 390 to 750 nm, and its place is only rough.", "r²SCAN misplaces the f levels of La, so the transitions from or to them are unreliable.", "The lowest plasmon is taken as the first energy at which ε₁ rises through zero with an ε₂ under 2, or under 5 if that zero is sharp. The strongest peak of energy loss can lie far higher. Over 8 eV ε₁ often grazes zero, so the plasmon can be many eV wide, and another zero could have counted. Its energy hasn't been tested against measurement."], "values": {"unscreened_plasma_energy_of_free_electrons_eV": 3.52, "polarisation_of_plasmon_and_onset": "none, as they are those of the mean ε", "lowest_plasmon_eV": 12.83, "interband_onset_eV": null, "reflectance_percent": {"450 nm": 54, "550 nm": 49, "633 nm": 54, "650 nm": 57}, "permittivity_at_633_nm": {"ε1": -1.4, "ε2": 19}, "dip_in_reflectance": {"wavelength_nm": 550, "reflectance_percent": 49}, "interband_ε2": {"0.5 eV": 39, "0.75 eV": 35, "1 eV": 52, "1.25 eV": 48, "1.5 eV": 39, "2 eV": 18, "3 eV": 22, "5 eV": 8.9}, "plasmonic_quality_−ε1/ε2_at_633_nm": 0.07, "colour_CIELAB": {"L*": 76, "a*": 4, "b*": -3, "C*": 5}, "sunlight_absorbed_by_an_opaque_piece_percent": 41, "daylight_through_a_10_nm_film_percent": 23, "width_of_hyperbolic_range_eV": 0.0, "absorption_of_a_small_sphere_in_water_um2_per_um3": {"400 to 700 nm": 12, "700 to 1350 nm": 3.6}, "mean_interband_ε2_from_800_to_2500_nm": 43}, "structure": {"cell": {"a": 5.186, "c": 13.078}, "sites": [["La", "6c", 0, 0, 0.3759], ["Ni", "9d", 0.5, 0, 0.5], ["Ir", "3a", 0, 0, 0]], "relaxed_in": "r²SCAN", "starting_structure": "a calculated one from the Alexandria database"}, "ground_state": {"method": "r²SCAN", "program": "dft", "energy_above_hull_meV_per_atom": 20, "magnetic_order": "none"}, "notes_on_the_results": {"notes": ["The mean ε₁ first rises through zero at 0.59 eV, but with an ε₂ of 40 that is too damped to count as a plasmon. The lowest zero that is sharp, or has little loss, is the plasmon at 12.83 eV.", "Up to 8 eV, the mean ε₂ of the transitions between bands has local peaks of 52 at 1.1 eV and 22 at 2.8 eV. It is already over 1 at 0.3 eV, the lowest energy that is looked at, so no onset is given. A clear window, in which it stays under 1 just above the plasmon, is looked for only where the plasmon lies under 5 eV.", "At 633 nm, depending on the polarisation, it reflects 54% across c and 56% along c, a contrast of 2 points.", "The absorption of a small sphere of it in water has no strong, clear peak between 0.5 and 5 eV, but rises to 56 μm² per μm³ by 5 eV. The sphere's plasmon needs ε₁ near −3.5 and a small ε₂.", "From 2.91 eV to 3.04 eV, ε₁ is negative for one polarisation and positive for another, and that is the widest of several such stretches. But to count as hyperbolic it has to be larger in size than ε₂ in both, and no such range is 0.05 eV wide. Within that stretch it comes nearest at 2.94 eV, where ε is 0.67 + 21i across c and −1.1 + 25i along c."]}, "run_times": {"this_property": ["r²SCAN single point with independent-particle optics (6 atoms, 9×9×9 k-mesh, 124 bands, k·p interpolation between the k-points): 58 s on 4 vCPUs (AMD EPYC)."]}}